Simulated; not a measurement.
{"formula": "Mn2Rh6B", "space_group": "Fm-3m", "property": "orbital make-up of the electronic states", "method": {"name": "r²SCAN, with Löwdin's projections of the states", "program": "our DFT code", "known_error": "In our tests on 61 crystals, our DFT code and VASP agreed within 0.05 eV on a centre and 1 point on a share nine times in ten, but another choice of orbitals often changes a share by 10 to 60% of itself, and typically moves a centre by 0.1 eV, or by 0.3 for an early metal's d and 0.7 for a metal's p."}, "notes": ["Our DFT code projects the states on free atoms' orbitals, made orthogonal by Löwdin's method, and our own script averages over energy, so counts and shares are approximate.", "A shell's centre is the mean energy of the middle 80% of its filled states, over all its element's atoms, and its marks are the means around their 10% and 90% points. Its count includes its share of the bonds, so a formally empty shell has one too.", "Energies are from the Fermi level, and states are counted down to −12 eV, or −17 for B 2p. A shell may have gaps between its marks, so its centre is a mean and needn't be a level. Weight in a distant band can pull a mark far out, and the centre too.", "Densities of states are of both spins, and are converged to about 5%, except beside narrow peaks and in dips. Those at the Fermi level are averaged over about 0.1 eV, so beside a steep edge they take in its tail.", "The rest of the states lies in shells that aren't named, such as most elements' outer s, or in no orbital, as between the atoms. Most metals' empty p shells aren't projected on, so their neighbours' counts and shares take in part of that weight.", "The remaining notes are on the crystal's structure and ground state.", "r²SCAN can give a metal moments that are too large, or that the real one lacks, and can choose the wrong order."], "caution": "The crystal's structure or ground state is in some doubt; see the notes after the results.", "values": {"filled_shells": {"Mn 3d": {"electrons_per_atom": 5.4, "centre_eV": -2.82, "lower_mark_eV": -4.5, "upper_mark_eV": -0.9}, "Rh 4d": {"electrons_per_atom": 8.3, "centre_eV": -2.81, "lower_mark_eV": -5.2, "upper_mark_eV": -0.7}, "B 2p": {"electrons_per_atom": 2.4, "centre_eV": -5.13, "lower_mark_eV": -6.5, "upper_mark_eV": -1.9}}, "states_at_the_fermi_level_per_eV_per_atom": 0.72, "mean_states_per_eV_per_atom_in_ranges_from_the_fermi_level": {"−1.5 to 0 eV": 1.18, "−0.3 to 0 eV": 0.78, "0 to 0.3 eV": 0.75, "0 to 1.5 eV": 0.52}, "shares_at_the_fermi_level_percent": {"Rh 4d": 73, "Mn 3d": 10, "B 2p": 3, "the rest": 14}, "states_at_the_fermi_level_per_eV_per_atom_of_its_element": {"Mn 3d": 0.33, "Rh 4d": 0.78, "B 2p": 0.18}}, "structure": {"cell": {"a": 7.839}, "sites": [["Mn", "8c", 0.25, 0.25, 0.25], ["Rh", "24e", 0.2594, 0, 0], ["B", "4a", 0, 0, 0]], "relaxed_in": "r²SCAN", "starting_structure": "a calculated one from the Open Quantum Materials Database"}, "ground_state": {"method": "r²SCAN", "program": "our DFT code", "energy_above_hull_meV_per_atom": 13, "magnetic_order": "antiferromagnetic"}, "notes_on_the_results": {"notes": ["Within 1.5 eV of the Fermi level the density of states, per eV and atom and averaged over about 0.1 eV, is highest (1.44) at −0.90 eV. Within 1.5 eV of the Fermi level it is lowest (0.052) at the upper end of that range.", "The remaining notes are on the crystal's structure and ground state.", "In its magnetic order, a distortion strains the crystal by up to 0.5%, which is averaged out in the structure that is given."]}, "run_times": {"this_property": ["Our DFT code, r²SCAN single point with density of states (18 atoms, 245 k-points, 1,296-point k-mesh for the density of states, spin-polarised): 82 s on 16 vCPUs (AMD EPYC)."]}}